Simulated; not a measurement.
{"formula": "Cu2Ni3Se8", "space_group": "C2/m", "property": "optical response and colour of a metal", "method": {"name": "r²SCAN", "program": "dft", "known_error": "In our tests on 21 metals, its reflectance near 633 nm missed the measured one by 4 percentage points in the median, but by 19 to 28 in copper, TiN and AuAl₂, and in an earlier test by 38 in VN."}, "notes": ["The spectrum is that of independent particles, without local fields or spin–orbit coupling. The free electrons' damping isn't calculated, but taken as 0.1 eV. The transitions between bands are smeared by 0.1 eV, and their lifetimes, which would smooth peaks and dips, are left out.", "A reflectance is a flat surface's at normal incidence, and the colour is that of its mirror reflection in daylight. They and ε are means over polarisations. The film is free-standing and has that mean ε, and the sunlight is AM1.5G. The sphere is far smaller than the wavelength, and a value for a range is a mean over photon energy.", "The lowest plasmon is taken as the first energy at which ε₁ rises through zero with an ε₂ under 2, or under 5 if that zero is sharp. The strongest peak of energy loss can lie far higher. Over 8 eV ε₁ often grazes zero, so the plasmon can be many eV wide, and another zero could have counted. Its energy hasn't been tested against measurement."], "values": {"unscreened_plasma_energy_of_free_electrons_eV": 2.87, "least_unscreened_plasma_energy_over_polarisations_eV": 2.29, "polarisation_of_plasmon_and_onset": "in the direction in which the crystal conducts best", "lowest_plasmon_eV": 20.02, "interband_onset_eV": null, "reflectance_percent": {"450 nm": 53, "550 nm": 58, "633 nm": 59, "650 nm": 58}, "permittivity_at_633_nm": {"ε1": -5.3, "ε2": 20}, "interband_ε2": {"0.5 eV": 66, "0.75 eV": 49, "1 eV": 39, "1.25 eV": 28, "1.5 eV": 23, "2 eV": 19, "3 eV": 8.3, "5 eV": 3.8}, "plasmonic_quality_−ε1/ε2_at_633_nm": 0.27, "colour_CIELAB": {"L*": 81, "a*": -1, "b*": 5, "C*": 5}, "sunlight_absorbed_by_an_opaque_piece_percent": 41, "daylight_through_a_10_nm_film_percent": 27, "width_of_hyperbolic_range_eV": 0.0, "absorption_of_a_small_sphere_in_water_um2_per_um3": {"400 to 700 nm": 21, "700 to 1350 nm": 5.3}, "mean_interband_ε2_from_800_to_2500_nm": 40}, "structure": {"cell": {"a": 10.772, "b": 7.017, "c": 6.489, "beta": 100.74}, "sites": [["Cu", "4i", 0.2961, 0, 0.9217], ["Ni", "2a", 0, 0, 0], ["Ni", "4h", 0, 0.2473, 0.5], ["Se", "4i", 0.1145, 0, 0.3639], ["Se", "4i", 0.3747, 0, 0.5949], ["Se", "8j", 0.1204, 0.2336, 0.8548]], "relaxed_in": "r²SCAN", "starting_structure": "a calculated one from the Alexandria database"}, "ground_state": {"method": "r²SCAN", "program": "dft", "energy_above_hull_meV_per_atom": 44, "magnetic_order": "none"}, "notes_on_the_results": {"notes": ["The free electrons' plasma energy is 2.87 eV (3.4 at 49° from a, 2.9 along b and 2.3 at 39° from c). The plasmon is given for light polarised in the direction in which the crystal conducts best. That polarisation's ε₁ first rises through zero at 6.18 eV, but with an ε₂ of 3.2 that is too damped to count as a plasmon. With such a loss a zero counts only if its width is under a fifth of its energy, and this one's width is 2.39 eV. The lowest zero that is sharp, or has little loss, is the plasmon at 20.02 eV.", "Up to 8 eV, the mean ε₂ of the transitions between bands has a local peak of 5.6 at 6.8 eV. For light polarised in the direction in which the crystal conducts best, the ε₂ of the transitions between bands is already over 1 at 0.3 eV, the lowest energy that is looked at, so no onset is given. A clear window, in which it stays under 1 just above the plasmon, is looked for only where the plasmon lies under 5 eV.", "At 633 nm, by axis, ε is −15 + 22i at 47° from a, −1.1 + 18i along b and 0.34 + 19i at 36° from c. Depending on the polarisation, the reflectance runs from 52 to 70%, a contrast of 18 points.", "Between 0.5 and 5 eV, a small sphere of it in water absorbs with its most prominent peak at 4.16 eV, where its cross-section for each volume is 70 μm² per μm³ and ε is −2.5 + 5.0i for the polarisation that absorbs most. The sphere's plasmon needs ε₁ near −3.5 and a small ε₂.", "From 3.98 eV to 6.19 eV, ε₁ is negative for one polarisation and positive for another, and that is the widest of several such stretches. But to count as hyperbolic it has to be larger in size than ε₂ in both, and no such range is 0.05 eV wide. Within that stretch it comes nearest at 4.76 eV, where ε is −2.5 + 4.6i at 30° from a and 1.9 + 3.4i at 19° from c."]}, "run_times": {"this_property": ["r²SCAN single point with independent-particle optics (13 atoms, 294 k-points, 197 bands, k·p interpolation between the k-points): 88 s on 16 vCPUs (AMD EPYC)."]}}